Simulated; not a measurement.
{"formula": "NaCuNiF6", "space_group": "P-31c", "property": "effective masses", "method": {"name": "r²SCAN+U without spin–orbit coupling or phonons, as the bare bands' conductivity masses, averaged over each edge's carriers at 300 K", "program": "The DFT code and BoltzTraP2 26.3.1"}, "notes": ["A carrier's mass is the harmonic mean over directions.", "The distance to the next band is the least at one k-point, among the states within 0.1 eV of the edge.", "The moments are held in their order, which a real crystal may have lost at 300 K. Another order, even of nearly the same energy, can halve or double a heavy mass.", "Values are capped at 50 mₑ. A heavier mass is only rough, and the interpolation's noise can make it far too light.", "These masses can depend strongly on the U, and with the same U two codes differed by a quarter in one of our tests. Real carriers in such a crystal may hop as small polarons, which are left out.", "The remaining notes are on the crystal's structure and ground state.", "r²SCAN+U can choose the wrong magnetic order, or give one to a crystal that really has none."], "caution": "Some of these results are doubtful; see the notes after them.", "values": {"electron_mass_mₑ": "over 50", "electron_masses_by_direction_mₑ": {"in the ab plane": "over 50", "along c": "over 50"}, "electron_density_of_states_mass_mₑ": 39, "effective_density_of_conduction_states_at_300_K_per_cm3": 6e+21, "conduction_bottom_at": "L", "distance_to_the_next_conduction_band_of_its_spin_eV": 0.0, "hole_mass_mₑ": "over 50", "hole_masses_by_direction_mₑ": {"in the ab plane": "over 50", "along c": "over 50"}, "hole_density_of_states_mass_mₑ": 39, "effective_density_of_valence_states_at_300_K_per_cm3": 6.1e+21, "valence_top_at": "L", "distance_to_the_next_valence_band_of_its_spin_eV": 0.0}, "structure": {"cell": {"a": 5.114, "c": 9.741}, "sites": [["Na", "2b", 0, 0, 0], ["Cu", "2c", "1/3", "2/3", 0.25], ["Ni", "2d", "2/3", "1/3", 0.25], ["F", "12i", 0.016, 0.3676, 0.1421]], "relaxed_in": "r²SCAN+U (U = 2.4 eV on Ni)", "starting_structure": "a calculated one from the Alexandria database"}, "ground_state": {"method": "r²SCAN+U", "program": "dft", "energy_above_hull_meV_per_atom": 0, "magnetic_order": "antiferromagnetic", "kind_of_order_is_decided_in_this_method": false}, "notes_on_the_results": {"notes": ["Electrons, whose edge lies at L: 58 mₑ in the ab plane and 3200 along c, with a harmonic mean of 86. Their density-of-states mass, with all bands and valleys, is 38.7 mₑ. At the edge's own wavevector, the next band of its spin lies 0.05 eV higher. Among the states within 0.1 eV of the edge, that vertical distance falls to zero.", "Holes, whose edge lies at L: 63 mₑ in the ab plane and 2000 along c, with a harmonic mean of 93. Their density-of-states mass, with all bands and valleys, is 38.8 mₑ. At the edge's own wavevector, the next band of its spin lies 0.04 eV lower. Among the states within 0.1 eV of the edge, that vertical distance falls to zero.", "The gap of these bands, 1.54 eV, is well under HSE06's, 2.62, but HSE06 can overstate the gaps of such compounds, so either may be the nearer.", "The remaining notes are on the crystal's structure and ground state.", "The magnetic order is undecided, since the lowest states are too close to rank with confidence.", "The crystal has moments on Cu, which has no U, and in our tests on such compounds the gap in r²SCAN+U was typically a third of HSE06's."], "on_the_method": {"known_error": "We have no test on magnets or on bands as narrow as its electrons' and holes', whose masses depend strongly on the functional and the U, and whose real carriers often hop as small polarons."}}, "run_times": {"this_property": ["r²SCAN+U single point with band energies, 5 runs (18 atoms, 256 k-points, spin-polarised): from 16 s (bands at 1 k-point) to 52 s (bands at 320 k-points) on 16 vCPUs, summing to 2.6 min.", "BoltzTraP2, band interpolation and Boltzmann transport (18 atoms, 14 bands, 40 irreducible k-points): 14 s on 4 vCPUs (AMD EPYC).", "Together these used 43 vCPU-minutes."]}}